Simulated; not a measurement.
{"formula": "Pb2ZrTiO6", "space_group": "R3", "property": "Bader charges", "method": {"name": "r²SCAN, with Bader's analysis of the density", "program": "our DFT code", "known_error": "In our tests on over 100 crystals, our DFT code's and VASP's mean charges of an element differed by 0.01 e in the median, and by about 0.3 e at most, in perchlorates, where our DFT code's match a calculation with all the electrons."}, "notes": ["Sites are numbered by element in the order of the structure's list, and are given only where an element's atoms differ by 0.05 e or more.", "A Bader charge is not an oxidation state: in a salt it's usually smaller, and in an alloy it also counts how the atoms share the space.", "Our own script averages the atoms' charges, and gives any maximum of the density on a bond between two like atoms of a non-metal or metalloid to those atoms.", "The values leave out spin–orbit coupling.", "The remaining notes are on the crystal's structure and ground state.", "In a wide-gap oxide of Ti, V, Nb, Ta, Mo or W, the gap in r²SCAN is typically 0 to 15% below the measured edge of absorption, by our tests.", "With spin–orbit coupling a gap in r²SCAN is usually too narrow, so it needn't be nearer the real one than the gap without."], "caution": "The crystal's structure or ground state is in some doubt; see the notes after the results.", "structure": {"cell": {"a": 11.489, "c": 14.283}, "sites": [["Pb", "3a", 0, 0, 0], ["Pb", "3a", 0, 0, 0.4888], ["Pb", "9b", 0.0087, 0.5078, 0.9918], ["Pb", "9b", 0.1698, 0.3414, 0.8315], ["Zr", "3a", 0, 0, 0.7219], ["Zr", "9b", 0.1678, 0.3362, 0.5589], ["Ti", "3a", 0, 0, 0.2319], ["Ti", "9b", 0.0055, 0.5021, 0.7296], ["O", "9b", 0.0007, 0.7411, 0.4532], ["O", "9b", 0.0092, 0.2655, 0.9656], ["O", "9b", 0.0145, 0.7642, 0.9597], ["O", "9b", 0.0551, 0.8973, 0.6224], ["O", "9b", 0.0784, 0.1643, 0.1261], ["O", "9b", 0.0984, 0.4255, 0.1273], ["O", "9b", 0.164, 0.0874, 0.2912], ["O", "9b", 0.1784, 0.0735, 0.7905]], "relaxed_in": "r²SCAN", "starting_structure": "a calculated one from the Open Quantum Materials Database"}, "values": {"mean_charges_e": {"Pb": 1.4, "Zr": 2.65, "Ti": 2.31, "O": -1.29}, "charges_of_unlike_sites_e": {"O1": -1.28, "O2": -1.32, "O3": -1.32, "O4": -1.34, "O5": -1.25, "O6": -1.27, "O7": -1.24, "O8": -1.35}, "mean_basin_volumes_Å3": {"Pb": 20.3, "Zr": 10.0, "Ti": 7.1, "O": 13.1}}, "ground_state": {"method": "r²SCAN", "program": "our DFT code", "energy_above_hull_meV_per_atom": 32, "magnetic_order": "none"}, "notes_on_the_results": {"notes": ["The remaining notes are on the crystal's structure and ground state.", "Another structure of this formula, one from the Materials Project in space group P4mm, lies 10 meV per atom below the crystal.", "The ground state's band edges weren't searched for again with spin–orbit coupling, so its gap with that may be too wide."]}, "run_times": {"this_property": ["Our DFT code, r²SCAN single point with Bader charges (40 atoms, 81 k-points): 28 s on 16 vCPUs (AMD EPYC)."]}}